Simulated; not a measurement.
{"material": "amorphous Al₅₀Si₂₅Y₂₅ oxide", "family": "silicate glasses and oxynitrides", "design": {"base": "Al", "second": "Si", "second_percent": 25, "third": "Y", "third_percent": 25, "fourth": null, "fourth_percent": 0, "nitrogen": 0}, "nominal_atomic_percent": {"Al": 19.05, "O": 61.9, "Si": 9.52, "Y": 9.52}, "method": "One cell of this glass, which learned potentials quenched from the melt and DFT then relaxed. One cell's values scatter about the glass's. Springs kept the hot anions from pairing. So fast a quench leaves more disorder than a real glass has, and the composition may really crystallise or unmix. VASP then calculated the cells in r²SCAN+rVV10 at one k-point, without spin. A cell counts as relaxed if no force is over 0.15 eV/Å. A learned potential proposes how the ions follow a strain or a field, and directions in which it slides are pinned. That can leave one cell's modulus a fifth too high. The moduli are Voigt's averages, an upper bound. Neighbours are counted within 1.32 times the cation's usual distance to its three nearest anions, and their means are over the cations. The mean bond length averages each kind of bond's median. The formation energy is from the elements' crystals and molecules, whose runs had their own cutoff and k-meshes, with no correction. The electrons' responses are plain r²SCAN's. The spectrum is of independent electrons on a finer mesh, with the empty bands raised by HSE06's shift. Tauc's line is fitted where α is 30,000 to 200,000 per cm, and no gap is given where it ends well below the cells' lowest transitions. The index is at 633 nm, from ε∞ in a finite field, with that spectrum's dispersion.", "check_against_measurements": {"summary": "Against measurements on dense films and bulk glasses of oxides and oxynitrides, this method's mean error, and its root-mean-square error in a change, were: density 1% low and 5% (45 cases); Young's modulus 18% low and 21% (29 cases); index 1% high and 3% (34 cases); dielectric constant κ 3% low and 37% (76 cases); Tauc gap 13% low and 23% (31 cases, and 1 with no value). Over amorphous materials of all sorts, they were 1% high and 2% for 50 bond lengths, and 1% high and 13% for 53 coordination numbers. No formation energy or thermal conductivity was compared.", "properties": {"density": {"bar": "met", "least_change_taken_as_resolved": "12%"}, "Young's modulus": {"bar": "missed, with an error in a change of 21% (23% among films), against a bar of 11% and 64% for predicting no change", "least_change_taken_as_resolved": "26%"}, "refractive index": {"bar": "missed, with an error in a change of 4.1% among films, against a bar of 3.5% and 19% for predicting no change", "least_change_taken_as_resolved": "7%"}, "dielectric constant κ": {"bar": "missed, with an error in a change of 37% (45% among films), against a bar of 15% and 90% for predicting no change", "least_change_taken_as_resolved": "45%"}, "Tauc gap": {"bar": "missed, with an error in a change of 23%, against a bar of 9% and 39% for predicting no change", "least_change_taken_as_resolved": "26%"}, "mean bond length": {"bar": "missed, with an error in a change of 2.7% among films, against a bar of 2% and 22% for predicting no change", "least_change_taken_as_resolved": "4%"}, "mean coordination number": {"bar": "missed, with an error in a change of 13% (15% among films), against a bar of 10% and 69% for predicting no change", "least_change_taken_as_resolved": "17%"}}}, "atoms_in_the_cell": {"Al": 18, "O": 62, "Si": 10, "Y": 10}, "density_g_per_cm3": 3.467, "youngs_modulus_gpa": 97.618, "mean_coordination": 4.816, "mean_bond_length_angstrom": 1.942, "formation_energy_ev_per_atom": -3.291, "static_dielectric_constant": 9.617, "refractive_index": 1.699, "tauc_gap_ev": 6.046, "bulk_modulus_gpa": 80.547, "shear_modulus_gpa": 37.603, "electronic_dielectric_constant": 2.839, "hse06_gap_between_levels_at_gamma_ev": 5.56, "failures": [], "structure_from_the_learned_potential": {"cubic_cell_side_angstrom": 10.944, "positions_angstrom": {"Al": [[1.543, 3.943, 3.305], [4.041, 2.396, 8.104], [10.247, 5.359, 4.787], [8.537, 3.371, 9.249], [3.194, 1.084, 10.906], [3.678, 1.842, 5.581], [1.445, 3.73, 10.522], [6.632, 3.409, 3.975], [7.832, 5.785, 10.543], [8.628, 2.911, 5.556], [3.151, 5.593, 9.359], [4.304, 10.825, 8.047], [6.826, 9.604, 3.682], [7.529, 6.267, 2.976], [1.079, 9.932, 8.126], [8.343, 1.293, 0.091], [10.103, 8.602, 10.38], [9.361, 0.736, 8.0]], "O": [[10.177, 6.838, 10.432], [8.686, 5.122, 9.116], [9.097, 9.931, 7.097], [8.426, 2.811, 3.806], [10.873, 4.551, 3.383], [2.816, 0.969, 4.382], [8.767, 6.196, 4.285], [2.572, 10.466, 0.41], [6.287, 4.781, 10.494], [7.361, 8.012, 2.892], [0.23, 0.417, 7.602], [8.733, 8.709, 9.264], [5.113, 6.485, 1.404], [7.122, 3.818, 5.666], [5.784, 10.729, 2.825], [6.147, 2.468, 2.526], [9.504, 7.097, 7.358], [4.716, 1.135, 6.861], [9.663, 1.247, 1.222], [2.807, 6.085, 7.568], [1.138, 4.195, 8.826], [4.689, 7.817, 6.806], [8.714, 5.665, 1.272], [0.356, 1.678, 5.024], [8.498, 10.156, 3.849], [0.435, 6.295, 5.743], [8.369, 3.043, 0.023], [8.435, 0.394, 9.515], [10.923, 8.74, 4.771], [2.699, 2.427, 7.003], [0.138, 4.532, 0.616], [5.028, 8.908, 0.026], [6.806, 0.583, 0.612], [3.02, 4.483, 10.845], [9.794, 4.181, 6.088], [2.85, 9.899, 8.294], [0.59, 10.833, 3.15], [0.027, 6.966, 2.015], [2.513, 7.745, 5.421], [4.652, 3.163, 4.781], [0.565, 9.453, 9.765], [4.093, 1.12, 9.337], [9.814, 9.406, 0.926], [7.285, 7.984, 7.085], [6.441, 4.931, 3.091], [6.991, 7.359, 10.612], [1.817, 6.768, 9.832], [1.66, 1.986, 10.755], [1.253, 2.345, 2.627], [0.807, 8.429, 7.245], [6.092, 9.462, 5.278], [6.916, 3.118, 8.548], [4.393, 3.974, 8.728], [9.811, 2.424, 8.569], [6.177, 5.651, 7.97], [3.229, 4.559, 2.955], [4.2, 5.737, 5.292], [8.905, 1.425, 6.383], [5.754, 9.811, 8.053], [4.378, 6.808, 9.82], [2.121, 3.95, 5.002], [4.393, 1.613, 1.1]], "Si": [[8.756, 8.471, 7.653], [0.918, 7.848, 5.712], [5.747, 1.043, 1.838], [10.412, 6.017, 0.89], [5.38, 7.291, 0.069], [1.328, 1.184, 3.805], [5.977, 4.389, 8.904], [3.527, 6.821, 6.321], [5.929, 8.815, 6.706], [3.623, 4.43, 4.571]], "Y": [[9.986, 10.816, 5.189], [0.419, 6.227, 8.302], [9.657, 8.493, 2.92], [0.548, 2.717, 7.094], [9.57, 3.234, 2.004], [0.499, 0.107, 0.922], [7.84, 5.645, 6.756], [4.834, 4.33, 1.36], [2.865, 8.63, 10.198], [6.907, 9.701, 10.129]]}}, "structure_relaxed_by_dft": {"cubic_cell_side_angstrom": 10.823, "positions_angstrom": {"Al": [[1.556, 3.938, 3.321], [4.466, 2.4, 8.086], [10.04, 5.333, 4.635], [8.202, 3.198, 8.962], [3.163, 1.067, 10.804], [3.808, 1.69, 5.618], [1.391, 3.582, 10.467], [6.513, 3.317, 4.068], [7.867, 5.718, 10.302], [8.596, 2.861, 5.552], [2.977, 5.404, 9.357], [4.31, 10.675, 8.067], [6.686, 9.678, 3.705], [6.86, 6.335, 2.94], [1.106, 9.794, 8.067], [8.304, 1.258, 0.058], [9.924, 8.424, 10.227], [9.331, 0.708, 7.809]], "O": [[9.867, 6.627, 10.142], [8.355, 4.939, 8.771], [9.161, 9.798, 6.9], [8.309, 2.816, 3.82], [10.745, 4.509, 3.264], [2.882, 0.805, 4.481], [8.542, 6.171, 4.059], [2.577, 10.329, 0.49], [6.232, 4.792, 10.411], [7.017, 8.059, 3.008], [0.341, 0.464, 7.587], [8.65, 8.615, 9.034], [5.555, 6.392, 1.57], [7.04, 3.659, 5.777], [5.639, 10.787, 2.863], [6.204, 2.563, 2.412], [9.407, 6.958, 7.172], [4.886, 1.003, 6.846], [9.602, 1.327, 1.205], [2.748, 6.135, 7.55], [1.285, 4.169, 8.772], [4.624, 7.851, 6.716], [8.64, 5.516, 1.145], [0.459, 1.692, 4.958], [8.403, 10.089, 3.671], [0.432, 6.224, 5.547], [8.179, 2.978, 10.697], [8.394, 0.413, 9.341], [10.769, 8.603, 4.56], [2.967, 2.411, 7.035], [0.078, 4.403, 0.552], [5.033, 8.753, 0.138], [6.754, 0.59, 0.608], [2.898, 4.363, 0.114], [9.707, 4.185, 5.972], [2.862, 9.745, 8.313], [0.681, 10.753, 3.083], [0.028, 6.994, 1.755], [2.52, 7.649, 5.272], [4.653, 3.043, 4.739], [0.541, 9.286, 9.703], [4.173, 1.106, 9.316], [9.38, 9.264, 0.815], [7.242, 7.931, 6.83], [6.107, 4.87, 3.396], [6.986, 7.268, 10.389], [1.689, 6.66, 9.8], [1.573, 1.843, 10.6], [1.568, 2.341, 2.632], [0.816, 8.362, 7.073], [6.001, 9.623, 5.31], [6.378, 3.009, 8.465], [4.184, 4.05, 8.775], [9.603, 2.471, 8.247], [5.967, 5.695, 7.844], [3.232, 4.617, 3.016], [4.23, 5.635, 5.387], [8.771, 1.286, 6.196], [5.765, 9.653, 8.1], [4.249, 6.569, 10.046], [2.128, 3.909, 5.039], [4.341, 1.73, 1.1]], "Si": [[8.713, 8.37, 7.438], [0.916, 7.772, 5.53], [5.71, 1.132, 1.791], [10.284, 5.902, 0.765], [5.446, 7.164, 0.149], [1.48, 1.17, 3.771], [5.753, 4.514, 8.866], [3.499, 6.794, 6.283], [5.886, 8.818, 6.659], [3.65, 4.363, 4.605]], "Y": [[9.939, 10.708, 4.955], [0.44, 6.137, 8.097], [9.31, 8.222, 2.858], [0.794, 2.698, 6.992], [9.24, 3.318, 1.94], [0.457, 0.033, 0.897], [7.664, 5.603, 6.613], [4.753, 4.201, 1.396], [2.84, 8.461, 10.224], [6.94, 9.564, 10.098]]}}, "run_times": ["melt and quench on the learned potential PET-MAD-S 1.6 (with VASP's single points, to correct its pressure), 6 runs (97 to 102 atoms): 3,814 to 6,937 s each on 4 vCPUs (AMD EPYC, Intel Xeon).", "r²SCAN+rVV10 relaxation in VASP, 6 runs (97 to 102 atoms): 255 to 1,195 s each on 16 vCPUs (AMD EPYC, Intel Xeon).", "r²SCAN response to a field in VASP, 4 runs (97 to 102 atoms): 696 to 1,795 s each on 16 vCPUs (AMD EPYC, Intel Xeon).", "r²SCAN+rVV10 force constants in VASP, 4 runs (97 to 102 atoms): 397 to 767 s each on 16 vCPUs (AMD EPYC, Intel Xeon).", "r²SCAN+rVV10 elastic constants in VASP, 6 runs (97 to 102 atoms): 747 to 1,154 s each on 16 vCPUs (AMD EPYC, Intel Xeon).", "HSE06 levels in VASP, 4 runs (97 to 102 atoms): 125 to 187 s each on 16 vCPUs (AMD EPYC, Intel Xeon).", "r²SCAN optical spectrum in VASP, 4 runs (97 to 102 atoms): 417 to 775 s each on 16 vCPUs (AMD EPYC, Intel Xeon)."]}